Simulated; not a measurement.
{"formula": "CeIrIn5", "space_group": "P4/mmm", "property": "relaxed structure and formation energy", "method": {"name": "r²SCAN", "program": "dft", "known_error": "On alloys and other crystals with few anions or none in our tests, it missed measured formation enthalpies by 0.05 eV per atom and volumes by 1.5% on average. Its competing phases and elements may have used any of our builds."}, "notes": ["A learned potential took the relaxation's first steps, and DFT finished it. No distortion of lower symmetry was looked for, except any that an order of spins or orbitals brings, so the crystal may be unstable against one.", "In our tests the cohesive energies of 22 transition metals missed by 0.4 eV per atom on average, and a compound carries its elements' errors in proportion.", "The states at the Fermi level are averaged over about 0.1 eV.", "A label such as In1 counts that element's sites, in the structure's order.", "The formation energy is relative to fcc Ce, fcc Ir and tetragonal In.", "Our list of phases has no other structure of this formula, so none was compared.", "r²SCAN leaves the 4f electron of trivalent Ce at the Fermi level, which can make an insulator a metal. A partly filled 4f shell has several states in r²SCAN, and a calculation can end in one that is up to 0.1 eV per atom above the lowest.", "r²SCAN can give a metal moments that are too large, or that the real one lacks, and can choose the wrong order.", "The moment on Ce is the spin alone, without the orbital moment, which opposes the spin and is usually larger."], "values": {"formation_energy_eV_per_atom": -0.521, "energy_above_hull_meV_per_atom": 0, "cohesive_energy_eV_per_atom": 3.82, "band_gap_eV": 0.0, "states_at_fermi_level_per_eV_per_atom": 0.5, "unenhanced_sommerfeld_coefficient_mJ_per_K2_per_mol_of_atoms": 1.17, "density_g_per_cm3": 9.09, "volume_Å3_per_atom": 23.67, "magnetic_order": "antiferromagnetic", "kind_of_order_is_decided_in_this_method": true, "net_moment_μB_per_formula_unit": 0.0, "formation_energy_with_spin_orbit_eV_per_atom": -0.52, "band_gap_with_spin_orbit_eV": 0.0, "states_at_fermi_level_with_spin_orbit_per_eV_per_atom": 0.49, "dimensions_of_bonding": 3, "is_polar": false, "nearest_neighbours_Å": {"Ir–In": 2.77, "In–In": 2.94, "Ce–In": 3.28}, "neighbours": {"Ce": "12 In (8 at 3.28 and 4 at 3.32 Å)", "Ir": "8 In at 2.77 Å [cube]", "In1": "8 In at 3.28 Å and 4 Ce at 3.32 Å [cuboctahedron]", "In2": "2 Ir at 2.77 Å, 7 In (1 at 2.94, 2 at 3.28 and 4 at 3.32 Å) and 2 Ce at 3.28 Å"}, "shortest_distances_of_other_pairs_Å": {"Ce–Ir": 3.75}, "lowest_mixture_of_other_formulas": [{"formula": "Ce2IrIn8", "space_group": "P4/mmm", "share_of_atoms": 0.786, "formation_energy_eV_per_atom": -0.539, "structure_is_from": "the Materials Project"}, {"formula": "IrIn2", "space_group": "Fm-3m", "share_of_atoms": 0.214, "formation_energy_eV_per_atom": -0.282, "structure_is_from": "Alexandria"}], "energy_above_that_mixture_meV_per_atom": -38}, "measured": ["Measurements find no magnetic order (quoted by Kaczorowski et al., arXiv:1001.4607, 2010).", "The measured bulk modulus is 87.6 GPa, at 295 K, by high-pressure x-ray diffraction, on a powder (Kumar et al., arXiv:cond-mat/0405043, 2004).", "The measured slope of the bulk modulus with pressure is 5.04, at 295 K, by high-pressure x-ray diffraction, on a powder (Kumar et al., arXiv:cond-mat/0405043, 2004).", "The measured superconducting critical temperature is 0.4 K, from the specific heat (Petrovic et al., Europhysics Letters, 2001).", "The measured Sommerfeld coefficient is 720 mJ/K² per mole of formula units, from the specific heat (Petrovic et al., Europhysics Letters, 2001).", "Measured: Sommerfeld coefficient 100 mJ/(K²·mol of atoms) (HoCoGa5 type).", "Measured: Sommerfeld coefficient 100 mJ/(K²·mol of atoms) (approximate value).", "Measured: Sommerfeld coefficient 103 mJ/(K²·mol of atoms).", "Measured: band gap 0 eV (HoCoGa5 type, a metal, no gap)."], "structure": {"cell": {"a": 4.698, "c": 7.506}, "sites": [["Ce", "1a", 0, 0, 0], ["Ir", "1b", 0, 0, 0.5], ["In", "1c", 0.5, 0.5, 0], ["In", "4i", 0, 0.5, 0.3042]], "relaxed_in": "r²SCAN", "before_relaxation": {"source": "a calculated one from the Materials Project", "space_group": "P4/mmm", "cell": {"a": 4.704, "c": 7.518}, "sites": [["Ce", "1a", 0, 0, 0], ["Ir", "1b", 0, 0, 0.5], ["In", "1c", 0.5, 0.5, 0], ["In", "4i", 0, 0.5, 0.3038]]}}, "notes_on_the_results": {"notes": ["The values with spin–orbit coupling rest on a further run, with no atom moved and the spins started along c. All the others leave it out. The coupling's change in the states at the Fermi level is only rough, above all near a band's edge, since its tetrahedra aren't corrected for the bands' curvature.", "The hull is built from a list of measured and predicted phases of these elements, in the same method. Most of those were relaxed by a learned potential and then loosely by DFT, which in a few left the potential's cell as it was. Where a further search of such a phase's structure and magnetic order ended lower and lowers the hull, that result counts.", "The relaxed crystal is itself among the listed phases, one from the Materials Project, and the Materials Project or the COD lists a sample in its space group."]}, "run_times": {"relaxation_and_ground_state": ["r²SCAN single point, 9 runs: from 18 s (7 atoms, 75 k-points, spin-polarised) to 1.8 min (14 atoms, 144 k-points, spin-polarised, light settings) on 4 vCPUs (AMD EPYC), summing to 8.7 min.", "r²SCAN single point, 3 runs (14 atoms, spin-polarised): from 23 s (150 k-points, light settings) to 31 s (256 k-points) on 16 vCPUs (AMD EPYC), summing to 78 s.", "r²SCAN relaxation (7 atoms, 256 k-points, spin-polarised, 5 steps): 65 s on 16 vCPUs (AMD EPYC).", "r²SCAN single point with band energies (14 atoms, 256 k-points, bands at 70 k-points, spin-polarised): 43 s on 16 vCPUs (AMD EPYC).", "r²SCAN single point with density of states (14 atoms, 75 k-points, 600-point k-mesh for the density of states, spin-polarised): 26 s on 16 vCPUs (AMD EPYC).", "r²SCAN+SOC single point with density of states (14 atoms, 75 k-points, 600-point k-mesh for the density of states): 4.4 min on 16 vCPUs (AMD EPYC).", "Together these used 2.7 vCPU-hours."]}}